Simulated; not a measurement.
{"formula": "KLi4NbO5", "space_group": "P-1", "property": "point defect", "of": {"defect": "Li on Nb's site"}, "method": {"name": "r²SCAN supercell at one k-point, searched from several starting structures in PBEsol, corrected for its size, and set against HSE06's band edges", "program": "VASP 6.6.1, with our DFT code for the band edges and the permittivity, and pydefect 0.10.1 for the correction"}, "notes": ["Charges from +2 to −4 were calculated, in a supercell of 88 atoms whose images lie 10.3 Å apart. There, at one mean-value k-point, away from Γ, VASP relaxed 32 defect structures with PBEsol, and then, with r²SCAN, the best at each charge that the defect held. A relaxation stops, often at its first step in the second functional, once it is predicted to gain under 4 meV more in the first or 8 meV in the second, and that gain is counted. One that runs out of steps may have up to 50 meV left. The size correction (after Kumagai and Oba) uses a static permittivity of 9.7 to 13.5 by axis.", "Each charge's spin was chosen at a k-point that splits degenerate levels, and in PBEsol unless another came close there, so a higher one may be the true one. This Li has no valence electron left to give once the defect's charge is −4, so at 0 the further holes are on the host's atoms. Only the nearest neighbours are listed, so longer bonds may be left out.", "The remaining notes are on the crystal's structure and ground state.", "In a wide-gap oxide of Ti, V, Nb, Ta, Mo or W, the gap in r²SCAN is typically 0 to 15% below the measured edge of absorption, by our tests."], "caution": "Some of these results are doubtful; see the notes after them.", "structure": {"cell": {"a": 5.774, "b": 5.886, "c": 8.212, "alpha": 88.22, "beta": 79.08, "gamma": 60.74}, "sites": [["K", "2i", 0.1139, 0.237, 0.0829], ["Li", "2i", 0.0952, 0.6107, 0.4159], ["Li", "2i", 0.1603, -0.0018, 0.3788], ["Li", "2i", 0.3859, 0.6637, 0.1142], ["Li", "2i", 0.4079, 0.3956, 0.602], ["Nb", "2i", 0.3558, 0.9396, 0.6988], ["O", "2i", 0.0221, 0.8158, 0.2257], ["O", "2i", 0.2408, 0.7562, 0.553], ["O", "2i", 0.2799, 0.2351, 0.4659], ["O", "2i", 0.424, 0.7125, 0.869], ["O", "2i", 0.474, 0.1649, 0.7785]], "relaxed_in": "r²SCAN", "starting_structure": "a calculated one from the Materials Project"}, "values": {"stable_charges": null, "transition_levels": null}, "ground_state": {"method": "r²SCAN", "program": "our DFT code", "energy_above_hull_meV_per_atom": 0, "magnetic_order": "none"}, "notes_on_the_results": {"notes": ["The band edges are HSE06's, by our DFT code, 5.6 eV apart. Aligned by the mean electrostatic potential, HSE06's valence-band top lies 0.75 eV below r²SCAN's, and its conduction-band bottom 0.38 eV above r²SCAN's, whose gap is 4.46 eV with the supercell's settings. Unless it is said below, a deep level stays put while those edges move, so its depth changes by that edge's shift.", "The defect's levels aren't settled, since at a charge of 0 a run didn't finish or didn't settle.", "The study goes on without counting those runs of the defect, so none of the numbers below is settled. As the Fermi level rises through the gap, the defect's charge goes from +2 to +1, then 0, then −1, then −2, then −3, then −4. (+2/+1) lies 0.26 eV above the valence-band top and 5.34 eV below the conduction-band bottom. (+1/0) lies 1.48 eV above the valence-band top and 4.11 eV below the conduction-band bottom. (0/−1) lies 2.00 eV above the valence-band top and 3.59 eV below the conduction-band bottom. (−1/−2) lies 2.42 eV above the valence-band top and 3.17 eV below the conduction-band bottom. (−2/−3) isn't settled: it comes out 2.55 eV above the valence-band top and 3.04 eV below the conduction-band bottom, but would move towards the trapped hole's level by as much as that one is too deep. The crossing (−2/−4) doesn't depend on that, and lies 3.31 eV above the valence-band top. (−3/−4) lies 4.08 eV above the valence-band top and 1.52 eV below the conduction-band bottom: its hole traps itself on a pair of O that were 3.03 Å apart. That comes from the closed shell's own orbital, counted from the band edge, which avoids the self-interaction that spreads such a carrier. This level moves with that edge, so HSE06's shift is no part of its depth.", "At a charge of −4, it has 5 O at 2.00 to 2.39 Å, where Nb had 5 O at 1.86 to 2.05 Å. At a charge of −2, with two unpaired electrons and 86% of the atoms' spin on three O, it has 5 O at 2.03 to 2.20 Å, where Nb had 5 O at 1.86 to 2.05 Å. At a charge of −1, with one unpaired electron and 93% of the atoms' spin on three O, it has 4 O at 1.93 to 2.03 Å, where Nb had 5 O at 1.86 to 2.05 Å (of which 1 O is now 2.69 Å away), and lies 0.5 Å off the site, and one O atom has moved 3.0 Å off its site, and two O have formed a bond of 1.38 Å. At a charge of 0, it has 5 O at 1.87 to 2.14 Å, where Nb had 5 O at 1.86 to 2.05 Å (of which 1 O is now 2.64 Å away), and lies 0.7 Å off the site, and one O atom has moved 2.7 Å off its site, and two O have formed a bond of 1.42 Å. At a charge of +1, with one unpaired electron and 85% of the atoms' spin on four O, it has 5 O at 1.87 to 2.26 Å, where Nb had 5 O at 1.86 to 2.05 Å (of which 1 O is now 2.30 Å away), and lies 0.6 Å off the site, and 2 O atoms have moved 1.8 to 2.3 Å off their sites, and two O have formed a bond of 1.37 Å. At a charge of −3 the defect has the trapped hole. It is shared by two O, which close from 3.03 to 2.70 Å and hold 45% and 38% of its orbital.", "Formation energy, not settled: 2.54 eV with the Fermi level in mid-gap (2.21 eV at the valence-band top and −7.37 eV at the conduction-band bottom), under the conditions of growth that favour the defect most, with chemical potentials, counted from the elements at 0 K, of −2.46 eV for Li and −9.54 eV for Nb, in equilibrium with O₂ gas at 1000 K and 1 bar, solid K₃NbO₄ (structure by analogy) and solid KLi₆NbO₆ from OQMD. Under the conditions that favour it least, it costs 7.43 eV more. Where the energy is below zero, the defect would form until it had moved the Fermi level.", "At a charge of −1 the defect can capture an electron from the conduction-band bottom, which frees 3.17 eV. Its luminescence isn't settled, since with the atoms held the charge of −2 didn't stay on the defect, so these numbers are only for information. The atoms then rearrange, by 13.7 amu^½ Å in mass-weighted distance, and give 3.29 eV to phonons, which is more than that, so it gives off no light. Of that relaxation, 0.15 eV is the correction for the cell's size, mostly for the ions' polarisation beyond it. The motion and its forces are only those within the cell. An atom moves by 1.5 Å or more, so that distance is too long if a like site lies nearer. By the forces that set off that motion, the phonons' mean energy is 15 meV, and so the Huang–Rhys factor is 223. The two states' parabolas cross 0.00 eV up, which is the classical barrier to capture without light. Any error in HSE06's gap passes into these energies.", "At a charge of 0 at least one starting structure didn't settle, or rearranged the whole cell, and is left out. That near the valence-band top, and at so high a charge, (+2/+1) may not lie in the gap at all, given the error of the correction for the cell's size."], "on_the_method": {"known_error": "This sort of defect wasn't checked systematically, but donors' levels deeper than 0.1 eV were 0.4 eV from measured ones on average, and anion vacancies' 0.6 eV; formation energies were 0.5 eV off for Schottky and Frenkel pairs, nearly all in halides, and a like calculation of neutral oxygen vacancies was 0.8 eV off."}}, "run_times": {"this_property": ["Our DFT code, r²SCAN single point (22 atoms, 48 k-points): 10 s on 4 vCPUs (AMD EPYC).", "Our DFT code, HSE06 single point with band energies (22 atoms, 24 k-points, bands at 5 k-points): 2.1 min on 16 vCPUs (AMD EPYC).", "Our DFT code, r²SCAN single point with band energies (22 atoms, 75 k-points, bands at 4 k-points): 7 s on 16 vCPUs (AMD EPYC).", "Our DFT code, r²SCAN DFPT Γ-point phonons, permittivity and Born charges with their ground state (22 atoms, 48 k-points, further k-points of its own for the field's response): 42 s on 16 vCPUs (AMD EPYC).", "pydefect, finite-size charge corrections, 45 runs: 2 to 4 s each on 4 vCPUs, summing to 1.8 min.", "Its runs, timed or not, include those on the perfect crystal, and any on an element, but not those behind its hull of competing phases."]}}